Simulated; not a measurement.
{"formula": "SnSbS2Br", "space_group": "P2_1/m", "property": "Mössbauer parameters", "of": {"nucleus": "119Sn"}, "method": {"name": "r²SCAN+rVV10", "program": "dft", "known_error": "In our tests its isomer shifts missed 27 measured ones by 0.12 mm/s on average, and its splittings were typically a quarter off, and too large for tin(II)."}, "notes": ["The parameters are for atoms at rest. Velocities are for the γ ray of 23.87 keV. The splitting has the sign of eQVzz, for the excited level's tabulated quadrupole moment Q of −132 mb (Stone, IAEA, INDC(NDS)-0833, 2021).", "The isomer shift is against CaSnO₃ or SnO₂, from the density at the nucleus by a straight line that is fitted to the measured shifts of 27 sites. How well it ranks similar crystals hasn't been tested.", "Spin–orbit coupling is left out, which can move the gradients at and beside Sn and Sb. In our tests it moved some heavy elements' by next to nothing, and Bi's in Bi₂Se₃ by over half.", "The remaining notes are on the crystal's structure and ground state.", "The gap in r²SCAN+rVV10 is typically 20 to 30% too narrow, by our tests."], "values": {"sites": {"Sn": {"isomer_shift_mm_per_s": 3.24, "quadrupole_splitting_mm_per_s": 1.63, "Vzz_1e21_V_per_m2": -18.7, "asymmetry": 0.56, "Vzz_axis": "at 56° to its shortest bond (to S)"}}}, "structure": {"cell": {"a": 7.915, "b": 3.899, "c": 10.1, "beta": 104.58}, "sites": [["Sn", "2e", 0.2187, 0.25, 0.0127], ["Sb", "2e", 0.7168, 0.25, 0.5401], ["S", "2e", 0.4357, 0.25, 0.3534], ["S", "2e", 0.8945, 0.25, 0.8593], ["Br", "2e", 0.1867, 0.25, 0.6443]], "relaxed_in": "r²SCAN+rVV10", "starting_structure": "a calculated one from the Alexandria database"}, "ground_state": {"method": "r²SCAN+rVV10", "program": "dft", "energy_above_hull_meV_per_atom": 77, "magnetic_order": "none"}, "notes_on_the_results": {"notes": ["By Löwdin's projections, Sn's valence shell holds 1.81 s and 1.71 p electrons, of which the p orbital along the axis of Vzz holds 0.75 electrons, and the two across it 0.48 each on average. These counts move charge from anions to cations, so they compare only between sites with like neighbours, and to about 0.03 electron. In our tests such counts followed large changes of a gradient, but not always those of about 10%. In a few test crystals an s electron was worth about +3.6 mm/s of shift, and a p electron −0.4."]}, "run_times": {"this_property": ["r²SCAN+rVV10 single point with electric field gradients (10 atoms, 120 k-points): 27 s on 4 vCPUs (Intel Xeon).", "r²SCAN+rVV10 single point (10 atoms, 120 k-points): 28 s on 4 vCPUs (Intel Xeon).", "Together these used 3.7 vCPU-minutes."]}}